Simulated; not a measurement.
{"formula": "FeNi9Al2", "space_group": "P4/mmm", "property": "electric field gradients and quadrupole couplings", "method": {"name": "r²SCAN", "program": "our DFT code", "known_error": "In our tests on 74 crystals, none a known magnet or with a U, 83 quadrupole couplings lay typically 10% from the measured ones, but small ones can be far off, and in four salts with nearly degenerate d orbitals Fe's Mössbauer splittings were mostly 1.6 to 3 times too large."}, "notes": ["The gradients are for atoms at rest. Vzz is the tensor's principal value of largest size. A coupling is the size of eQVzz/h, for the isotope's tabulated quadrupole moment Q (Stone, IAEA, INDC(NDS)-0833, 2021). A site's number counts its element's sites in the structure's order.", "The gradient at Ni1, Ni2, Ni3 and Ni4 is less sure than the known error says. In our repeats of gradients over 0.3 × 10²¹ V/m² that passed our other checks, our DFT code's and VASP's sizes differed by over a quarter at 17 of 48 sites of Ni and 12 of 44 of Ir, against 4% of all others.", "The gradients are those of the magnetic state, whose order, uneven filling of the orbitals or slight distortion can give a site a gradient or an asymmetry that the structure's symmetry forbids. Where it makes a site's atoms differ, the largest is given. An NQR line leaves out the hyperfine field of that order, which would split it.", "The remaining notes are on the crystal's structure and ground state.", "r²SCAN can give a metal moments that are too large, or that the real one lacks, and can choose the wrong order."], "caution": "Some of these results are doubtful; see the notes after them.", "structure": {"cell": {"a": 3.526, "c": 10.548}, "sites": [["Fe", "1a", 0, 0, 0], ["Ni", "1c", 0.5, 0.5, 0], ["Ni", "2e", 0, 0.5, 0.5], ["Ni", "2h", 0.5, 0.5, 0.3331], ["Ni", "4i", 0, 0.5, 0.1642], ["Al", "2g", 0, 0, 0.3335]], "relaxed_in": "r²SCAN", "starting_structure": "a guess, made by putting other elements into a known structure and scaling its cell"}, "values": {"sites": {"Fe": {"Vzz_1e21_V_per_m2": 0.54, "asymmetry": 0.0}, "Ni1": {"Vzz_1e21_V_per_m2": 0.65, "asymmetry": 0.0, "isotope": "61Ni", "quadrupole_coupling_size_MHz": 2.54, "highest_NQR_line_MHz": 1.27}, "Ni2": {"Vzz_1e21_V_per_m2": -1.73, "asymmetry": 0.16, "isotope": "61Ni", "quadrupole_coupling_size_MHz": 6.76, "highest_NQR_line_MHz": 3.39}, "Ni3": {"Vzz_1e21_V_per_m2": -1.33, "asymmetry": 0.0, "isotope": "61Ni", "quadrupole_coupling_size_MHz": 5.19, "highest_NQR_line_MHz": 2.6}, "Ni4": {"Vzz_1e21_V_per_m2": 0.31, "asymmetry": 0.45, "isotope": "61Ni", "quadrupole_coupling_size_MHz": 1.21, "highest_NQR_line_MHz": 0.623}, "Al": {"Vzz_1e21_V_per_m2": -0.02}}}, "ground_state": {"method": "r²SCAN", "program": "our DFT code", "energy_above_hull_meV_per_atom": 0, "magnetic_order": "ferromagnetic"}, "notes_on_the_results": {"notes": ["By Löwdin's projections, Al's p orbital along the axis of Vzz holds 0.88 electrons, and the two across it 0.85 each on average. These counts move charge from anions to cations, so they compare only between sites with like neighbours, and to about 0.03 electron. In our tests an imbalance of under 0.2 electron followed the gradient poorly.", "At Fe, Ni1, Ni2, Ni3 and Ni4, a coarser mesh of k-points may change the gradient by up to a quarter, or by 0.04 × 10²¹ V/m² where it is small.", "At Al the asymmetry comes out as 0.00, with Vzz along c, and 27Al's coupling and highest NQR line as 0.067 and 0.02 MHz. Only Vzz is given as a value, and it shows only that the gradient is near zero, since in a metal so small a one may be mostly the k-mesh's noise."]}, "run_times": {"this_property": ["Our DFT code, r²SCAN single point with electric field gradients, 2 runs (12 atoms, spin-polarised): 37 s (726 k-points) and 58 s (1,352 k-points) on 16 vCPUs.", "Our DFT code, r²SCAN single point (12 atoms, 726 k-points, spin-polarised): 44 s on 16 vCPUs (AMD EPYC).", "Together these used 37 vCPU-minutes."]}}